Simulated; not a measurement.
{"formula": "Ti3Co2In", "space_group": "P4/mmm", "property": "optical response and colour of a metal", "method": {"name": "r²SCAN", "program": "dft", "known_error": "In our tests on 21 metals, its reflectance near 633 nm missed the measured one by 4 percentage points in the median, but by 19 to 28 in copper, TiN and AuAl₂, and in an earlier test by 38 in VN."}, "notes": ["The spectrum is that of independent particles, without local fields or spin–orbit coupling. The free electrons' damping isn't calculated, but taken as 0.1 eV. The transitions between bands are smeared by 0.1 eV, and their lifetimes, which would smooth peaks and dips, are left out.", "A reflectance is a flat surface's at normal incidence, and the colour is that of its mirror reflection in daylight. They and ε are means over polarisations. The film is free-standing and has that mean ε, and the sunlight is AM1.5G. The sphere is far smaller than the wavelength, and a value for a range is a mean over photon energy.", "These are the figures of the magnetic order that is given, and can change much with that order. The plasma energy and colour can be far off if the moments are false.", "The lowest plasmon is taken as the first energy at which ε₁ rises through zero with an ε₂ under 2, or under 5 if that zero is sharp. The strongest peak of energy loss can lie far higher. Over 8 eV ε₁ often grazes zero, so the plasmon can be many eV wide, and another zero could have counted. Its energy hasn't been tested against measurement.", "The remaining notes are on the crystal's structure and ground state.", "r²SCAN puts the magnetic metals Cr, Fe and Co too low in energy beside many of their compounds, so one that has been made can seem unstable, most of all where that element is among its competing phases.", "r²SCAN can give a metal moments that are too large, or that the real one lacks, and can choose the wrong order."], "caution": "The crystal's structure or ground state is in some doubt; see the notes after the results.", "values": {"unscreened_plasma_energy_of_free_electrons_eV": 2.42, "least_unscreened_plasma_energy_over_polarisations_eV": 1.27, "polarisation_of_plasmon_and_onset": "across c", "lowest_plasmon_eV": 14.52, "interband_onset_eV": null, "reflectance_percent": {"450 nm": 52, "550 nm": 49, "633 nm": 48, "650 nm": 47}, "permittivity_at_633_nm": {"ε1": 9.7, "ε2": 19}, "interband_ε2": {"0.5 eV": 104, "0.75 eV": 62, "1 eV": 29, "1.25 eV": 19, "1.5 eV": 18, "2 eV": 19, "3 eV": 23, "5 eV": 11}, "colour_CIELAB": {"L*": 76, "a*": -1, "b*": -2, "C*": 3}, "sunlight_absorbed_by_an_opaque_piece_percent": 46, "daylight_through_a_10_nm_film_percent": 21, "width_of_hyperbolic_range_eV": 0.0, "absorption_of_a_small_sphere_in_water_um2_per_um3": {"400 to 700 nm": 9.8, "700 to 1350 nm": 5.9}, "mean_interband_ε2_from_800_to_2500_nm": 42}, "structure": {"cell": {"a": 2.941, "c": 10.574}, "sites": [["Ti", "1a", 0, 0, 0], ["Ti", "2g", 0, 0, 0.2884], ["Co", "2h", 0.5, 0.5, 0.1393], ["In", "1d", 0.5, 0.5, 0.5]], "relaxed_in": "r²SCAN", "starting_structure": "a guess, made by putting other elements into a known structure and scaling its cell"}, "ground_state": {"method": "r²SCAN", "program": "dft", "energy_above_hull_meV_per_atom": 42, "magnetic_order": "antiferromagnetic", "kind_of_order_is_decided_in_this_method": false}, "notes_on_the_results": {"notes": ["The free electrons' plasma energy is 2.42 eV (2.8 across c and 1.3 along c). The plasmon is given for light polarised across c, where the crystal conducts best. That polarisation's ε₁ first rises through zero at 0.29 eV, but with an ε₂ of 113 that is too damped to count as a plasmon. The lowest zero that is sharp, or has little loss, is the plasmon at 14.52 eV.", "Up to 8 eV, the mean ε₂ of the transitions between bands has local peaks of 104 at 0.5 eV and 23 at 2.5 eV. For light polarised across c, the ε₂ of the transitions between bands is already over 1 at 0.3 eV, the lowest energy that is looked at, so no onset is given. A clear window, in which it stays under 1 just above the plasmon, is looked for only where the plasmon lies under 5 eV.", "At 633 nm, depending on the polarisation, it reflects 46% across c and 50% along c, a contrast of 4 points.", "Between 0.5 and 5 eV, a small sphere of it in water absorbs with its most prominent peak at 1.32 eV, where its cross-section for each volume is 7.5 μm² per μm³ and ε is 0.98 + 17i for the polarisation that absorbs most. By 5 eV that cross-section has risen further, to 47. The sphere's plasmon needs ε₁ near −3.5 and a small ε₂.", "From 0.52 eV to 0.71 eV, ε₁ is negative for one polarisation and positive for another, and that is the widest of several such stretches. But to count as hyperbolic it has to be larger in size than ε₂ in both, and no such range is 0.05 eV wide. Within that stretch it comes nearest at 0.61 eV, where ε is −21 + 87i across c and 23 + 96i along c.", "The remaining notes are on the crystal's structure and ground state.", "The magnetic order is undecided, since the lowest states are too close to rank with confidence."]}, "run_times": {"this_property": ["r²SCAN single point with independent-particle optics (12 atoms, 576 k-points, 288-point k-mesh for the optics, 190 bands, k·p interpolation between the k-points, spin-polarised): 1.9 min on 16 vCPUs (AMD EPYC)."]}}